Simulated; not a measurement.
{"material": "amorphous La₀.₇Lu₀.₃O₁.₀₉N₀.₂₇ on GaN", "family": "amorphous insulators on GaN and silicon carbide", "design": {"channel": "GaN", "host": "La", "guest": "Lu", "share": 0.3, "nitrogen": 0.2}, "what": "one cell of amorphous La₀.₇Lu₀.₃O₁.₀₉N₀.₂₇", "formula": "La28Lu12N10O45", "method": "Quenched from the melt with the learned potential PET-MAD, which also gave the vibrations, and relaxed with its cell in r²SCAN (our DFT code). The gap with vibrations is from one snapshot, so its difference from the gap at rest is noisy. A gap is at Γ. It passes over one filled level for every 20 anions, and up to as many empty ones that are spread over fewer than ten atoms. The optical permittivity is from r²SCAN in VASP.", "check_against_measurements": {"summary": "Barriers for holes were compared with 18 photoemission values from three groups, mostly of simple oxides on GaN. A change of insulator within one group's values was 0.63 eV off, against 1.03 eV for predicting no change, but among the metal oxides alone it was hardly better than predicting no change. Barriers for electrons failed the same check (1.6 eV off, no better than no change), and oxynitrides, the interface's own dipole and the other properties are unchecked.", "properties": {"barrier for holes": {"bar": "missed, with an error in a change of 0.63 eV, where 0.5 was allowed and predicting no change gives 1.03", "least_change_taken_as_resolved": "0.65 eV"}}, "failed": {"barrier for electrons": "an error in a change of 1.63 eV, against a bar of 0.50 and 1.60 for predicting no change"}}, "known_limit": "Against 12 measured cases on GaN and SiC, ten of this method's conduction edges were within about 0.8 eV, as often high as low. MgO's was about 3 eV too low, and that of an oxide of Al and Ti 1.5 eV too high. So a change in the barrier for electrons between insulators was no better than predicting none.", "caveats": ["By our own rule, a cell is partly crystallised if its cations' strongest Bragg peak is over half a perfect crystal's. Glassy ones have 0.15 to 0.4 of it, and some lie between.", "The hybrid's gaps of these glasses can miss those of real films by about 2 eV either way. Silica's is 9.9 eV against a measured 8.9 (Afanas'ev and Stesmans, 2000), and MgO's barriers on GaN are 2.3 eV for holes and 0.1 for electrons, against a measured 1.2 and 2.8 (Supardan and colleagues, 2019)."], "quench_ps": 14.1, "partly_crystallised": false, "density_g_cm3": 6.482, "optical_permittivity_zz": 4.353, "gap_ev": {"r2scan": 2.108, "hse06": 2.854, "dielectric_dependent_pbe0": 3.425, "dielectric_dependent_pbe0_with_vibrations": 3.407}, "cations": {"La": {"anions_around": 5.536, "median_bond_angstrom": 2.462}, "Lu": {"anions_around": 5.5, "median_bond_angstrom": 2.227}}, "largest_force_left_ev_angstrom": 0.048, "structure_from_learned_potential": {"lattice_angstrom": [[11.985, 0.0, 0.0], [0.0, 11.985, 0.0], [0.0, 0.0, 11.985]], "sites_fractional": [["O", 0.6255, 0.5776, 0.6206], ["O", 0.3482, 0.4325, 0.2001], ["Lu", 0.9435, 0.5995, 0.9837], ["La", 0.6623, 0.0219, 0.4519], ["La", 0.3839, 0.307, 0.8131], ["N", 0.3747, 0.1572, 0.9554], ["Lu", 0.9071, 0.5209, 0.5048], ["Lu", 0.3797, 0.0745, 0.2945], ["La", 0.9212, 0.7597, 0.226], ["La", 0.5252, 0.0405, 0.0268], ["La", 0.7692, 0.0613, 0.7873], ["La", 0.2899, 0.7294, 0.8945], ["O", 0.8561, 0.6697, 0.5913], ["O", 0.125, 0.0786, 0.8706], ["La", 0.6732, 0.7361, 0.5124], ["Lu", 0.1335, 0.4695, 0.8316], ["Lu", 0.2333, 0.5121, 0.0861], ["O", 0.7955, 0.4721, 0.9203], ["O", 0.1206, 0.5915, 0.978], ["O", 0.1557, 0.7792, 0.5378], ["N", 0.2354, 0.1643, 0.2135], ["La", 0.8866, 0.2204, 0.4984], ["La", 0.7697, 0.5935, 0.7591], ["O", 0.006, 0.3691, 0.4475], ["O", 0.5873, 0.6613, 0.3448], ["La", 0.0937, 0.0561, 0.3093], ["O", 0.2497, 0.4997, 0.4104], ["O", 0.6813, 0.9277, 0.6138], ["Lu", 0.292, 0.0224, 0.8561], ["N", 0.0435, 0.3133, 0.8676], ["N", 0.4482, 0.9513, 0.1851], ["La", 0.4214, 0.5795, 0.6625], ["La", 0.8176, 0.1166, 0.1062], ["La", 0.9584, 0.4112, 0.2481], ["Lu", 0.8776, 0.3344, 0.8127], ["O", 0.7021, 0.9528, 0.1124], ["La", 0.411, 0.205, 0.5419], ["O", 0.721, 0.7587, 0.8266], ["N", 0.2351, 0.8927, 0.9853], ["Lu", 0.2581, 0.3181, 0.2996], ["La", 0.648, 0.3915, 0.573], ["La", 0.1489, 0.2195, 0.0295], ["La", 0.0431, 0.9346, 0.0038], ["O", 0.1286, 0.3872, 0.1736], ["O", 0.4476, 0.2457, 0.3154], ["O", 0.6165, 0.1987, 0.1087], ["O", 0.2205, 0.6202, 0.745], ["O", 0.7704, 0.4365, 0.3968], ["O", 0.0272, 0.1129, 0.4882], ["N", 0.9202, 0.7718, 0.0297], ["O", 0.8313, 0.4185, 0.648], ["N", 0.4663, 0.3731, 0.6368], ["O", 0.355, 0.8824, 0.7613], ["La", 0.1028, 0.1871, 0.7175], ["La", 0.7154, 0.5593, 0.2379], ["O", 0.4662, 0.0238, 0.4538], ["O", 0.0098, 0.1013, 0.118], ["La", 0.6524, 0.2772, 0.2929], ["O", 0.476, 0.7529, 0.5701], ["N", 0.5983, 0.4421, 0.1615], ["O", 0.0735, 0.5592, 0.5623], ["O", 0.79, 0.1375, 0.3289], ["Lu", 0.1471, 0.6495, 0.4195], ["Lu", 0.7584, 0.8397, 0.9787], ["O", 0.9738, 0.5721, 0.8015], ["O", 0.7708, 0.2221, 0.9099], ["O", 0.6674, 0.7072, 0.0913], ["O", 0.6211, 0.9676, 0.8775], ["O", 0.2454, 0.2607, 0.4673], ["O", 0.9832, 0.6128, 0.3544], ["O", 0.3084, 0.1439, 0.7088], ["O", 0.8578, 0.9894, 0.9305], ["O", 0.532, 0.3863, 0.9392], ["O", 0.8989, 0.5649, 0.1517], ["La", 0.5294, 0.5867, 0.001], ["La", 0.5448, 0.8368, 0.7523], ["O", 0.297, 0.7276, 0.353], ["O", 0.0703, 0.8711, 0.212], ["N", 0.4706, 0.6603, 0.8286], ["La", 0.2789, 0.8403, 0.1769], ["O", 0.7374, 0.8506, 0.3611], ["La", 0.5972, 0.8313, 0.2244], ["La", 0.44, 0.3026, 0.0948], ["Lu", 0.1645, 0.4034, 0.5333], ["La", 0.0543, 0.7056, 0.6813], ["N", 0.3623, 0.6524, 0.1029], ["O", 0.6397, 0.211, 0.4999], ["O", 0.8154, 0.3164, 0.1559], ["O", 0.2052, 0.3679, 0.7006], ["La", 0.4109, 0.5808, 0.3019], ["O", 0.2713, 0.4045, 0.9541], ["O", 0.255, 0.9646, 0.3561], ["Lu", 0.6969, 0.3533, 0.0157], ["La", 0.3268, 0.8677, 0.5094], ["O", 0.8934, 0.1886, 0.6969]]}, "structure_after_r2scan": {"lattice_angstrom": [[12.081, -0.295, 0.057], [-0.295, 12.147, 0.155], [0.057, 0.155, 11.965]], "sites_fractional": [["O", 0.6212, 0.5763, 0.6322], ["O", 0.3507, 0.431, 0.2002], ["Lu", 0.9481, 0.596, 0.9801], ["La", 0.6515, 0.025, 0.4648], ["La", 0.39, 0.3139, 0.8159], ["N", 0.3967, 0.1584, 0.9486], ["Lu", 0.9057, 0.52, 0.5061], ["Lu", 0.3835, 0.0761, 0.2893], ["La", 0.9232, 0.7519, 0.2149], ["La", 0.5378, 0.0463, 0.0199], ["La", 0.7712, 0.0567, 0.7811], ["La", 0.2846, 0.7312, 0.8946], ["O", 0.856, 0.6667, 0.5897], ["O", 0.1338, 0.0908, 0.8831], ["La", 0.6716, 0.7326, 0.5129], ["Lu", 0.1365, 0.4734, 0.8319], ["Lu", 0.238, 0.5094, 0.0866], ["O", 0.8036, 0.4679, 0.9204], ["O", 0.1235, 0.5856, 0.981], ["O", 0.1577, 0.7814, 0.5295], ["N", 0.2415, 0.1667, 0.2081], ["La", 0.88, 0.2168, 0.496], ["La", 0.7736, 0.5889, 0.7591], ["O", 0.9992, 0.372, 0.4538], ["O", 0.591, 0.6574, 0.3472], ["La", 0.0951, 0.0457, 0.3033], ["O", 0.2493, 0.5064, 0.4097], ["O", 0.6839, 0.9303, 0.629], ["Lu", 0.2977, 0.0289, 0.8596], ["N", 0.0431, 0.316, 0.8679], ["N", 0.4557, 0.9566, 0.182], ["La", 0.4121, 0.5764, 0.6609], ["La", 0.8157, 0.1219, 0.129], ["La", 0.9593, 0.4174, 0.2512], ["Lu", 0.8773, 0.332, 0.8134], ["O", 0.7222, 0.9485, 0.1085], ["La", 0.3934, 0.2056, 0.5432], ["O", 0.6842, 0.7173, 0.8612], ["N", 0.2296, 0.8929, 0.983], ["Lu", 0.2573, 0.3142, 0.3009], ["La", 0.6435, 0.3942, 0.5734], ["La", 0.143, 0.225, 0.0347], ["La", 0.0425, 0.9362, 0.9992], ["O", 0.1285, 0.3846, 0.1802], ["O", 0.4436, 0.2486, 0.3269], ["O", 0.6113, 0.2008, 0.116], ["O", 0.215, 0.628, 0.7423], ["O", 0.7692, 0.4392, 0.3973], ["O", 0.9962, 0.0983, 0.4543], ["N", 0.923, 0.7645, 0.0213], ["O", 0.8227, 0.4223, 0.655], ["N", 0.463, 0.3648, 0.633], ["O", 0.3685, 0.8925, 0.7727], ["La", 0.105, 0.1968, 0.729], ["La", 0.7138, 0.56, 0.2342], ["O", 0.4587, 0.0291, 0.4569], ["O", 0.0058, 0.0982, 0.1218], ["La", 0.647, 0.281, 0.2989], ["O", 0.4785, 0.753, 0.5705], ["N", 0.6012, 0.4385, 0.162], ["O", 0.0731, 0.5615, 0.5588], ["O", 0.7678, 0.1369, 0.3205], ["Lu", 0.1489, 0.6519, 0.4146], ["Lu", 0.7605, 0.834, 0.9731], ["O", 0.9782, 0.5703, 0.7991], ["O", 0.7674, 0.2186, 0.9135], ["O", 0.672, 0.7098, 0.1029], ["O", 0.6331, 0.95, 0.8835], ["O", 0.228, 0.2625, 0.4715], ["O", 0.9857, 0.6119, 0.3508], ["O", 0.3018, 0.15, 0.7125], ["O", 0.8751, 0.9581, 0.8845], ["O", 0.5409, 0.3969, 0.9359], ["O", 0.9005, 0.5626, 0.1492], ["La", 0.5423, 0.5969, 0.9833], ["La", 0.544, 0.8294, 0.7561], ["O", 0.3052, 0.732, 0.3505], ["O", 0.0725, 0.8663, 0.2055], ["N", 0.4489, 0.6531, 0.8254], ["La", 0.2826, 0.8422, 0.1703], ["O", 0.713, 0.8666, 0.3755], ["La", 0.6011, 0.8363, 0.2241], ["La", 0.4429, 0.3069, 0.0944], ["Lu", 0.1604, 0.4093, 0.5319], ["La", 0.0549, 0.7068, 0.6758], ["N", 0.3633, 0.6573, 0.1025], ["O", 0.6618, 0.2122, 0.5151], ["O", 0.8159, 0.3188, 0.1609], ["O", 0.2102, 0.3808, 0.6999], ["La", 0.4107, 0.5865, 0.2935], ["O", 0.2715, 0.4035, 0.9562], ["O", 0.2579, 0.9642, 0.3506], ["Lu", 0.6998, 0.3516, 0.0173], ["La", 0.3334, 0.8639, 0.5], ["O", 0.9016, 0.194, 0.6944]]}, "run_times": ["r²SCAN and HSE06 on the channel's crystal in our DFT code (4 atoms): 11 s on 16 vCPUs (Intel Xeon).", "melt, quench and vibrations of the glass with PET-MAD, 6 runs (95 atoms): 1,279 to 1,989 s each on 4 vCPUs (AMD EPYC).", "r²SCAN relaxation of the glass in our DFT code, 6 runs (95 atoms): 435 to 1,860 s each on 16 vCPUs (Intel Xeon).", "levels of the glass in our DFT code, once with HSE06 and twice with dielectric-dependent PBE0, 6 runs (95 atoms): 845 to 1,136 s each on 16 vCPUs (Intel Xeon).", "melt and quench of the insulator on the channel with PET-MAD, 10 runs (278 atoms): 510 to 1,710 s each on 16 vCPUs (AMD EPYC, Intel Xeon).", "r²SCAN relaxation of the stack in our DFT code, 10 runs (368 atoms): 792 to 2,317 s each on 16 vCPUs (Intel Xeon)."]}